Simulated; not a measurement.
{"formula": "Li2In2GeSe6", "space_group": "Cc", "property": "relaxed structure and ground state", "method": {"name": "vdW-DF3-opt2", "program": "VASP 6.6.1", "in_general": "The crystal is relaxed with density functional theory in VASP, a plane-wave PAW code, using vdW-DF3-opt2, a nonlocal van der Waals functional, with spin. DFT starts from a learned potential's guess (PET-MAD or PET-OMat) where that lies near the starting structure, and from the starting structure too where the guess goes far. A few collinear magnetic orders are tried wherever a moment survives, and the relaxation keeps the starting symmetry unless such an order lowers it. All this is at 0 K, for perfectly ordered crystals, without zero-point energy, spin–orbit coupling or a Hubbard U. VASP gives the energies, forces and stresses, and our own optimiser moves the atoms and the cell, with the stress corrected for the finite cutoff."}, "values": {"volume_Å3_per_atom": 25.74, "density_g_per_cm3": 4.63, "formation_energy_eV_per_atom": -0.67, "band_gap_eV": 1.08, "least_direct_gap_eV": 1.08, "magnetic_order": "none"}, "structure": {"cell": {"a": 12.757, "b": 7.438, "c": 12.728, "beta": 110.28}, "sites": [["Li", "4a", 0, 0.1018, 0], ["Li", "4a", 0.2137, 0.2994, 0.6712], ["In", "4a", 0.0266, 0.4027, 0.3172], ["In", "4a", 0.3462, 0.0712, 0.0127], ["Ge", "4a", 0.2776, 0.2336, 0.2538], ["Se", "4a", 0.0215, 0.2525, 0.5021], ["Se", "4a", 0.195, 0.2676, 0.0583], ["Se", "4a", 0.2023, 0.9747, 0.3065], ["Se", "4a", 0.2357, 0.487, 0.3441], ["Se", "4a", 0.3977, 0.2345, 0.6246], ["Se", "4a", 0.4733, 0.2496, 0.3031]], "relaxed_in": "vdW-DF3-opt2", "starting_structure": "a measured one from the Crystallography Open Database", "before_relaxation": {"space_group": "Cc", "cell": {"a": 12.723, "b": 7.453, "c": 12.67, "beta": 109.83}, "sites": [["Li", "4a", 0, 0.099, 0], ["Li", "4a", 0.2073, 0.306, 0.6514], ["In", "4a", 0.0189, 0.4084, 0.3067], ["In", "4a", 0.3421, 0.0711, 0.0029], ["Ge", "4a", 0.2721, 0.2323, 0.2472], ["Se", "4a", 0.0131, 0.2558, 0.4877], ["Se", "4a", 0.1963, 0.264, 0.0536], ["Se", "4a", 0.1995, 0.9772, 0.3009], ["Se", "4a", 0.2247, 0.4853, 0.3295], ["Se", "4a", 0.3947, 0.2253, 0.6164], ["Se", "4a", 0.4654, 0.248, 0.299]]}}, "measured": ["Measured at an unlisted temperature: a = 12.723 Å, b = 7.453 Å, c = 12.670 Å and β = 109.83° (Yin et al., Inorganic Chemistry, 2012; COD 4329226). The relaxed volume is 0.2% larger. In the measured cell, the relaxed fractional coordinates put every atom within 0.15 Å of its measured place."], "notes_on_the_results": {"notes": ["Relaxed Li₂In₂GeSe₆: space group Cc, 22 atoms in the primitive cell, 25.74 Å³ per atom, 4.63 g/cm³", "Neighbours: Li1 has 5 Se (4 at 2.64 to 2.67 and 1 at 3.33 Å) [distorted LiSe₅ trigonal bipyramid; 1 more Se at 3.97 Å]. Li2 has 4 Se at 2.65 to 2.70 Å [LiSe₄, with angles of 86 to 123°]. In1 and In2 have 4 Se at 2.63 to 2.66 Å [InSe₄, with angles of 89 to 119°]. Ge has 4 Se (2 at 2.35 and 2 at 2.36 Å) [GeSe₄ tetrahedron, angles 103 to 118°]. Se1 and Se5 have 2 In at 2.63 to 2.64 Å and 2 Li at 2.65 to 2.67 Å. Se2, Se3 and Se6 have 1 Ge at 2.35 to 2.36 Å, 1 In at 2.64 to 2.66 Å and 1 Li at 2.64 to 2.70 Å. Se4 has 1 Ge at 2.36 Å, 1 In at 2.64 Å and 2 Li at 2.65 and 3.33 Å. The shortest Li–Ge distance is 3.63 Å, In–Ge 3.67 Å and In–In 3.94 Å.", "DFT ends in this structure both from the starting structure and from a learned potential's guess.", "Formation energy: −0.670 eV per atom, from bcc Li (space group Im-3m), tetragonal In (space group I4/mmm), Ge (space group Fd-3m) and trigonal Se (space group P3_121).", "Magnetism: no moments survive from a start with parallel spins.", "Band gap (vdW-DF3-opt2): 1.08 eV, direct, at Γ."]}, "run_times": {"this_calculation": ["The learned potential PET-MAD, first guess at the structure, which DFT may not use (22 atoms): 12 s on 4 vCPUs (AMD EPYC).", "VASP, vdW-DF3-opt2 single point, 3 runs (22 atoms): from 1.9 min to 2.2 min (both of those: 15 k-points, spin-polarised, light settings) on 32 vCPUs (AMD EPYC), summing to 6.1 min.", "The learned potential PET-OMat, finite-difference Hessian to precondition DFT's relaxation, 2 runs (22 atoms): 15 to 16 s each on 4 vCPUs (AMD EPYC).", "VASP, vdW-DF3-opt2 relaxation, 2 runs (22 atoms): 3.2 min (9 k-points, 5 steps) and 4.4 min (15 k-points, 4 steps) on 32 vCPUs (AMD EPYC).", "VASP, vdW-DF3-opt2 single point with band energies (22 atoms, 18 k-points, bands at 74 k-points): 8.7 min on 32 vCPUs (AMD EPYC).", "Together these used 12 vCPU-hours."]}}